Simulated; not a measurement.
{"material": "amorphous As₁₈Ge₁₇Sb₉Se₅₆", "family": "selector and phase-change alloys", "design": {"base": "Se", "second": "Sb", "second_percent": 9, "third": "As", "third_percent": 18, "fourth": "Ge", "fourth_percent": 17}, "nominal_atomic_percent": {"As": 18.0, "Ge": 17.0, "Sb": 9.0, "Se": 56.0}, "method": "One cell of this glass, which learned potentials quenched from the melt and DFT then relaxed. One cell's values scatter about the glass's. The melts were cooled under a load, which was chosen to bring six trial glasses near their measured densities. So fast a quench leaves more disorder than a real glass has, and the composition may really crystallise or unmix. VASP then calculated the cells in r²SCAN+rVV10 at one k-point, without spin. A cell counts as relaxed if no force is over 0.15 eV/Å. A learned potential proposes how the ions follow a strain or a field, and directions in which it slides are pinned. That can leave one cell's modulus a fifth too high. The moduli are Voigt's averages, an upper bound. Neighbours are counted within 0.4 Å of the sum of their covalent radii but not across four-membered rings, and their means are over the atoms. The mean bond length averages each kind of bond's median. The formation energy is from the elements' crystals and molecules, whose runs had their own cutoff and k-meshes, with no correction. The electrons' responses are plain r²SCAN's. The spectrum is of independent electrons on a finer mesh, with the empty bands raised by HSE06's shift. Tauc's line is fitted where α is 100,000 to 400,000 per cm. The index is at 1550 nm, from that spectrum alone. The index leaves out the defects' absorption, below the Tauc gap or under 0.25 eV in r²SCAN. A nearly gapless cell's index can be a fifth from the others'.", "check_against_measurements": {"summary": "Against measurements on chalcogenide films and glasses, this method's mean error, and its root-mean-square error in a change, were: density 3% low and 4% (32 cases, and 1 with no value); Young's modulus 14% low and 20% (32 cases); index 7% high and 11% (18 cases); dielectric constant κ 4% high and 24% (8 cases, and 2 with no value); Tauc gap 22% low and 29% (27 cases). Over amorphous materials of all sorts, they were 1% high and 2% for 50 bond lengths, and 1% high and 13% for 53 coordination numbers. Between like materials the Tauc gap did no better than predicting no change. There were too few cases to judge dielectric constant κ. No formation energy or thermal conductivity was compared.", "properties": {"density": {"bar": "met", "least_change_taken_as_resolved": "10%"}, "Young's modulus": {"bar": "missed, with an error in a change of 20%, against a bar of 13% and 44% for predicting no change", "least_change_taken_as_resolved": "22%"}, "refractive index": {"bar": "missed, with an error in a change of 11%, against a bar of 3.5% and 22% for predicting no change", "least_change_taken_as_resolved": "13%"}, "mean bond length": {"bar": "missed, with an error in a change of 2.7% among films, against a bar of 2% and 22% for predicting no change", "least_change_taken_as_resolved": "4%"}, "mean coordination number": {"bar": "missed, with an error in a change of 13% (15% among films), against a bar of 10% and 69% for predicting no change", "least_change_taken_as_resolved": "17%"}}, "failed": {"Tauc gap, between like materials": "an error in a change of 29%, against a bar of 9% and 24% for predicting no change"}}, "atoms_in_the_cell": {"As": 19, "Ge": 17, "Sb": 9, "Se": 57}, "density_g_per_cm3": 4.453, "youngs_modulus_gpa": 15.176, "mean_coordination": 2.608, "mean_bond_length_angstrom": 2.453, "formation_energy_ev_per_atom": -0.124, "static_dielectric_constant": 11.44, "refractive_index": 2.825, "tauc_gap_ev": 1.447, "bulk_modulus_gpa": 12.712, "shear_modulus_gpa": 5.832, "electronic_dielectric_constant": 7.574, "hse06_gap_between_levels_at_gamma_ev": 1.291, "failures": [], "structure_from_the_learned_potential": {"cubic_cell_side_angstrom": 14.538, "positions_angstrom": {"As": [[7.986, 4.815, 5.143], [12.101, 1.81, 6.724], [14.099, 9.987, 8.331], [6.04, 0.891, 7.172], [10.251, 7.767, 9.934], [10.026, 2.558, 2.727], [12.955, 8.04, 7.196], [1.28, 6.124, 7.991], [7.11, 5.111, 10.242], [3.537, 0.77, 7.122], [12.766, 4.171, 7.087], [9.104, 5.886, 8.84], [5.609, 4.607, 5.814], [13.657, 6.683, 9.168], [4.32, 0.962, 13.574], [2.755, 9.703, 12.073], [1.456, 4.105, 1.479], [0.585, 7.515, 6.045], [9.903, 4.457, 11.989]], "Ge": [[5.981, 1.895, 10.51], [8.601, 10.638, 11.458], [11.822, 8.236, 1.364], [1.385, 12.246, 1.193], [9.231, 0.536, 0.442], [13.11, 10.954, 3.099], [8.831, 8.705, 3.287], [8.019, 10.695, 5.841], [3.274, 14.493, 9.446], [8.62, 14.225, 12.11], [13.908, 3.375, 3.88], [6.319, 1.371, 4.757], [2.003, 1.29, 12.656], [4.917, 7.206, 11.096], [5.599, 6.544, 2.384], [3.001, 6.919, 14.189], [5.343, 8.884, 4.33]], "Sb": [[4.363, 11.29, 6.965], [13.663, 3.403, 11.044], [13.114, 6.569, 13.374], [3.662, 14.484, 2.724], [13.769, 0.371, 8.302], [2.892, 12.421, 12.206], [11.075, 12.678, 6.067], [9.437, 11.158, 0.022], [14.354, 0.077, 13.695]], "Se": [[8.499, 11.175, 3.577], [10.709, 14.346, 13.291], [5.329, 2.879, 12.693], [11.91, 5.907, 1.036], [3.943, 1.99, 1.176], [8.698, 2.831, 0.766], [6.789, 12.341, 7.013], [12.837, 0.973, 10.66], [3.759, 12.447, 1.057], [0.962, 6.492, 0.859], [13.415, 11.866, 5.28], [6.391, 8.835, 2.153], [12.415, 4.948, 4.833], [13.227, 9.048, 14.199], [7.694, 5.477, 2.856], [1.566, 4.266, 3.913], [10.083, 10.436, 6.973], [14.188, 8.687, 10.401], [8.43, 1.682, 10.941], [12.069, 12.022, 1.363], [10.527, 4.179, 9.683], [8.418, 12.702, 10.332], [1.635, 9.339, 7.27], [4.184, 10.873, 4.419], [5.883, 3.214, 7.783], [13.517, 1.248, 4.85], [2.896, 13.271, 6.09], [5.238, 13.977, 10.637], [6.271, 14.157, 3.222], [2.896, 6.218, 11.918], [6.899, 8.544, 6.072], [10.765, 10.517, 12.4], [8.193, 8.99, 9.798], [10.34, 0.196, 2.526], [9.519, 8.627, 0.826], [5.362, 6.225, 9.001], [7.166, 10.389, 13.287], [4.721, 9.53, 10.726], [4.732, 5.477, 0.493], [7.292, 13.995, 14.135], [3.935, 7.005, 4.013], [4.836, 3.102, 4.141], [0.841, 3.37, 13.087], [2.163, 1.836, 10.351], [10.443, 6.897, 12.258], [0.46, 12.009, 13.455], [0.595, 14.413, 1.709], [0.597, 3.9, 7.341], [8.55, 2.449, 4.842], [1.95, 12.497, 9.76], [0.88, 10.447, 2.588], [6.893, 6.498, 12.207], [3.561, 9.225, 14.307], [11.871, 3.508, 12.962], [13.794, 3.083, 1.535], [12.19, 8.786, 3.615], [11.963, 13.019, 8.474]]}}, "structure_relaxed_by_dft": {"cubic_cell_side_angstrom": 14.547, "positions_angstrom": {"As": [[7.383, 4.817, 5.44], [11.638, 2.024, 6.981], [14.448, 9.939, 7.792], [5.73, 0.847, 7.309], [10.342, 7.779, 9.946], [10.452, 2.493, 2.646], [13.006, 7.983, 7.083], [1.344, 5.919, 7.541], [7.216, 5.134, 10.094], [3.267, 0.721, 7.145], [12.564, 4.343, 7.079], [9.223, 5.92, 8.723], [4.932, 4.484, 5.94], [14.005, 6.722, 9.011], [4.352, 1.06, 13.574], [2.848, 9.791, 12.102], [2.09, 4.135, 1.615], [0.358, 7.19, 5.618], [9.863, 4.534, 11.918]], "Ge": [[6.051, 1.923, 10.518], [8.657, 10.553, 11.524], [12.051, 8.225, 1.434], [1.485, 12.432, 1.181], [9.176, 0.493, 0.502], [13.258, 11.081, 3.047], [9.025, 8.648, 3.346], [8.117, 10.691, 5.864], [3.071, 0.111, 9.532], [8.521, 14.136, 12.165], [13.492, 3.216, 3.786], [6.182, 1.405, 4.958], [1.994, 1.44, 12.744], [4.964, 7.254, 11.02], [5.684, 6.476, 2.374], [3.22, 7.044, 14.194], [5.429, 8.893, 4.296]], "Sb": [[4.557, 11.279, 6.914], [13.594, 3.407, 11.222], [13.786, 6.507, 13.762], [3.745, 0.03, 2.753], [13.558, 0.62, 8.249], [2.939, 12.508, 12.281], [11.082, 12.686, 6.036], [9.65, 11.171, 0.052], [14.332, 0.191, 13.649]], "Se": [[8.595, 11.11, 3.577], [10.607, 14.063, 13.379], [5.35, 2.963, 12.645], [12.268, 5.886, 1.216], [4.33, 2.062, 1.217], [9.081, 2.842, 0.639], [6.954, 12.423, 6.983], [12.721, 1.031, 10.691], [3.872, 12.579, 1.06], [1.308, 6.492, 1.041], [13.461, 12.067, 5.2], [6.613, 8.725, 2.199], [12.246, 5.036, 4.809], [13.455, 9.05, 14.295], [7.381, 4.975, 3.015], [1.258, 3.93, 3.776], [10.218, 10.379, 6.921], [0.306, 8.791, 9.904], [8.49, 1.552, 10.917], [12.298, 12.032, 1.195], [10.528, 4.148, 9.625], [8.256, 12.598, 10.416], [1.679, 9.12, 6.347], [4.414, 10.966, 4.355], [5.384, 3.133, 7.991], [12.631, 1.236, 4.942], [2.846, 13.133, 6.172], [5.122, 14.088, 10.585], [6.26, 14.152, 3.444], [2.908, 6.361, 11.927], [6.888, 8.607, 6.161], [10.864, 10.491, 12.378], [8.249, 8.979, 9.79], [10.001, 0.11, 2.68], [9.74, 8.592, 0.888], [5.43, 6.294, 8.908], [7.318, 10.325, 13.413], [4.819, 9.597, 10.738], [5.019, 5.628, 0.292], [7.191, 14.05, 14.203], [3.942, 7.067, 3.894], [4.464, 2.884, 4.277], [0.499, 3.206, 13.521], [2.099, 2.088, 10.439], [10.63, 6.854, 12.154], [0.567, 12.053, 13.502], [0.661, 0.067, 1.619], [0.349, 3.738, 7.244], [8.247, 2.597, 5.301], [1.736, 12.707, 9.972], [1.073, 10.723, 2.72], [6.94, 6.475, 12.083], [3.701, 9.365, 14.332], [11.694, 3.465, 13.01], [12.686, 2.611, 1.626], [12.368, 8.937, 3.663], [11.996, 13.076, 8.426]]}}, "run_times": ["melt and quench on a learned NEP in LAMMPS, and an anneal on PET-MAD-S 1.6, 6 runs (98 to 102 atoms): 887 to 941 s each on 4 vCPUs (AMD EPYC).", "r²SCAN+rVV10 relaxation in VASP, 6 runs (98 to 102 atoms): 477 to 1,629 s each on 16 vCPUs (AMD EPYC, Intel Xeon).", "r²SCAN response to a field in VASP, 4 runs (98 to 102 atoms): 1,398 to 2,499 s each on 16 vCPUs (AMD EPYC, Intel Xeon).", "r²SCAN+rVV10 force constants in VASP, 4 runs (98 to 102 atoms): 349 to 712 s each on 16 vCPUs (AMD EPYC, Intel Xeon).", "r²SCAN+rVV10 elastic constants in VASP, 6 runs (98 to 102 atoms): 565 to 1,021 s each on 16 vCPUs (AMD EPYC).", "HSE06 levels in VASP, 4 runs (98 to 102 atoms): 146 to 227 s each on 16 vCPUs (AMD EPYC).", "r²SCAN optical spectrum in VASP, 4 runs (98 to 102 atoms): 363 to 698 s each on 16 vCPUs (AMD EPYC)."]}